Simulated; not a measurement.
{"formula": "HfTi3As2", "space_group": "I4mm", "property": "orbital make-up of the electronic states", "method": {"name": "r²SCAN, with Löwdin's projections of the states", "program": "our DFT code", "known_error": "In our tests on 61 crystals, our DFT code and VASP agreed within 0.05 eV on a centre and 1 point on a share nine times in ten, but another choice of orbitals often changes a share by 10 to 60% of itself, and typically moves a centre by 0.1 eV, or by 0.3 for an early metal's d and 0.7 for a metal's p."}, "notes": ["Our DFT code projects the states on free atoms' orbitals, made orthogonal by Löwdin's method, and our own script averages over energy, so counts and shares are approximate.", "A shell's centre is the mean energy of the middle 80% of its filled states, over all its element's atoms, and its marks are the means around their 10% and 90% points. Its count includes its share of the bonds, so a formally empty shell has one too.", "Energies are from the Fermi level, and states are counted down to −17 eV. A shell may have gaps between its marks, so its centre is a mean and needn't be a level. Weight in a distant band can pull a mark far out, and the centre too.", "Densities of states are of both spins, and are converged to about 5%, except beside narrow peaks and in dips. Those at the Fermi level are averaged over about 0.1 eV, so beside a steep edge they take in its tail.", "The rest of the states lies in shells that aren't named, such as most elements' outer s, or in no orbital, as between the atoms. Most metals' empty p shells aren't projected on, so their neighbours' counts and shares take in part of that weight.", "These states are calculated without spin–orbit coupling, which would split Hf 5d."], "structure": {"cell": {"a": 3.711, "c": 14.479}, "sites": [["Hf", "2a", 0, 0, 0], ["Ti", "2a", 0, 0, 0.3586], ["Ti", "4b", 0, 0.5, 0.1823], ["As", "2a", 0, 0, 0.5474], ["As", "2a", 0, 0, 0.8144]], "relaxed_in": "r²SCAN", "starting_structure": "a calculated one, made by putting other elements into a structure from the Materials Project or the Crystallography Open Database and relaxing it with the learned potential PET-OMat"}, "values": {"filled_shells": {"Hf 5d": {"electrons_per_atom": 3.3, "centre_eV": -2.75, "lower_mark_eV": null, "upper_mark_eV": -0.6}, "Ti 3d": {"electrons_per_atom": 3.0, "centre_eV": -1.6, "lower_mark_eV": -4.8, "upper_mark_eV": -0.3}, "As 4s": {"electrons_per_atom": 1.5, "centre_eV": -12.28, "lower_mark_eV": -13.0, "upper_mark_eV": -10.5}, "As 4p": {"electrons_per_atom": 3.8, "centre_eV": -4.42, "lower_mark_eV": -6.0, "upper_mark_eV": -2.9}}, "states_at_the_fermi_level_per_eV_per_atom": 0.5, "mean_states_per_eV_per_atom_in_ranges_from_the_fermi_level": {"−1.5 to 0 eV": 0.84, "−0.3 to 0 eV": 0.62, "0 to 0.3 eV": 0.47, "0 to 1.5 eV": 0.72}, "shares_at_the_fermi_level_percent": {"Ti 3d": 80, "Hf 5d": 12, "As 4p": 3, "the rest": 5}, "states_at_the_fermi_level_per_eV_per_atom_of_its_element": {"Hf 5d": 0.35, "Ti 3d": 0.79, "As 4s": 0.004, "As 4p": 0.048}}, "ground_state": {"method": "r²SCAN", "program": "our DFT code", "energy_above_hull_meV_per_atom": 16, "magnetic_order": "none"}, "notes_on_the_results": {"notes": ["Part of Hf 5d lies far down, among the s bands, which pull its lower mark down to −8.0 eV, so that isn't given as a value.", "Within 1.5 eV of the Fermi level the density of states, per eV and atom and averaged over about 0.1 eV, is highest (1.30) at −1.15 eV. It stays above half of that from −1.33 to −0.18 eV. Within 1.5 eV of the Fermi level it is lowest (0.46) at +0.10 eV."]}, "run_times": {"this_property": ["Our DFT code, r²SCAN single point with density of states (6 atoms, 10×10×10 k-mesh, 18×18×18 k-mesh for the density of states): 30 s on 16 vCPUs (AMD EPYC)."]}}